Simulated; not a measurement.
{"formula": "Zr6AlSn2", "space_group": "P-62m", "property": "plasma frequency and Fermi velocity", "method": {"name": "r²SCAN", "program": "The DFT code and BoltzTraP2 26.3.1", "known_error": "In our tests on 28 metals, its plasma frequencies missed the measured ones by 13% in the median and were mostly too high, most of all in the magnets Fe and FeSn, at 1.7 and 2.6 times the measured."}, "notes": ["BoltzTraP2 interpolated the bands from 108 irreducible k-points. The sums over the Fermi surface are at 300 K, without spin–orbit coupling. The plasma frequency is Drude's, unscreened. All electrons are taken to have one mean free path λ, which isn't calculated. Correlations that make electrons heavier are left out."], "structure": {"cell": {"a": 7.76, "c": 3.886}, "sites": [["Zr", "3f", 0.3978, 0, 0], ["Zr", "3g", 0.7513, 0, 0.5], ["Al", "1a", 0, 0, 0], ["Sn", "2d", "1/3", "2/3", 0.5]], "relaxed_in": "r²SCAN", "starting_structure": "a calculated one from the Alexandria database"}, "values": {"plasma_frequency_eV": 2.61, "rms_fermi_velocity_1e5_m_per_s": 2.89, "resistivity_times_mean_free_path_1e-16_ohm_m2": 22.2, "lowest_plasma_frequency_eV": 1.71, "highest_plasma_frequency_eV": 3.81, "resistivity_times_mean_free_path_along_best_axis_1e-16_ohm_m2": 10.7, "resistivity_times_mean_free_path_along_worst_axis_1e-16_ohm_m2": 48.1}, "ground_state": {"method": "r²SCAN", "program": "dft", "energy_above_hull_meV_per_atom": 30, "magnetic_order": "none"}, "notes_on_the_results": {"notes": ["The plasma frequency is 1.71 eV in the ab plane and 3.81 along c, with a root mean square of 2.61. On their own k-mesh, these sums have 0.70 states per eV and atom at the Fermi level.", "The resistivity times λ is 48.1 × 10⁻¹⁶ Ω m² in the ab plane and 10.7 along c, with a harmonic mean of 22.2."]}, "run_times": {"this_property": ["r²SCAN single point with band energies (9 atoms, 250 k-points, bands at 49 k-points): 21 s on 4 vCPUs (AMD EPYC).", "r²SCAN single point with band energies, 2 runs (9 atoms, 250 k-points): 10 s (bands at 108 k-points) and 19 s (bands at 320 k-points) on 16 vCPUs (AMD EPYC).", "BoltzTraP2, band interpolation and Boltzmann transport, 2 runs (9 atoms, 7 bands): 3 s (49 irreducible k-points) and 3 s (108 irreducible k-points) on 4 vCPUs (Intel Xeon).", "Together these used 9.5 vCPU-minutes."]}}